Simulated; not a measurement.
{"series": "CCCCHO* + O* → CCCCO* + OH*, on the clean faces of conductors", "what_changes": "the face", "about": "These values are gathered from the members' own records, and the series may have further members that aren't given here. A pair of members is compared in the methods that have both. The methods disagree on it if two put it in opposite orders, each by more than any stated margin, and it's otherwise too close to tell if one is within that margin. Signs are counted likewise. A percentage is null where the mean size is within the margin. Agreement between methods doesn't show that they're right.", "quantities": [{"quantity": "the reaction's energy, in eV", "methods_and_checks": ["Plane-wave PAW DFT. rev-vdW-DF2 made the structures and vibrations, from starts that learned potentials proposed, and r²SCAN+rVV10, optB88-vdW and RPBE are single points on those structures. optB88-vdW is close kin to rev-vdW-DF2, so their agreement shows little, and RPBE has no dispersion, so it binds large fragments too weakly. A star marks what is adsorbed. Each fragment is alone in its cell on a clean face, where a film that grows is crowded and rough. Energies are electronic, with no zero-point energy unless they say so. Against 9 binding energies of H, O and small molecules on Ru, Rh and Ir, derived from measurements, the mean absolute error was 0.33 eV (29% of the mean size) in rev-vdW-DF2, 0.49 (43%) in r²SCAN+rVV10, 0.33 (29%) in optB88-vdW and 0.29 (25%) in RPBE. In rev-vdW-DF2, all of them were too strong. RPBE's error is mostly that of NH₃ and two alkanes, which it binds too weakly or not at all. In rev-vdW-DF2, 7 differences between them of over 0.2 eV (0.61 on average) were 25% off, and 100% had the right sign. So rev-vdW-DF2 missed our pass mark (0.2 eV and 25%, with differences under 50% off and 85% right in sign). Trends between faces are barely tested. No measured case had a halogen, a precursor or a large ligand, or was on Mo or a compound."], "members": [{"member": "Mo(110)", "rev-vdW-DF2": 1.46, "r²SCAN+rVV10": 1.53, "optB88-vdW": 1.52, "RPBE": 1.38}, {"member": "Ru(10-11)", "rev-vdW-DF2": 0.73, "r²SCAN+rVV10": 0.72, "optB88-vdW": 0.78, "RPBE": 0.67}], "agreement": {"margin": 0.05, "all methods but RPBE": {"on_each_member's_sign": {"agree": 2, "disagree": 0}, "on_each_pair's_order": {"agree": 1, "disagree": 0}}, "all methods": {"on_each_member's_sign": {"agree": 2, "disagree": 0}, "on_each_pair's_order": {"agree": 1, "disagree": 0}}, "r²SCAN+rVV10 against rev-vdW-DF2": {"on_each_member's_sign": {"agree": 2, "disagree": 0}, "on_each_pair's_order": {"agree": 1, "disagree": 0}, "mean_difference": 0.03, "mean_absolute_difference_as_percent_of_the_mean_size": 3.7, "mean_absolute_difference_in_changes_between_members_as_percent_of_their_mean_size": 11.0}, "optB88-vdW against rev-vdW-DF2": {"on_each_member's_sign": {"agree": 2, "disagree": 0}, "on_each_pair's_order": {"agree": 1, "disagree": 0}, "mean_difference": 0.055, "mean_absolute_difference_as_percent_of_the_mean_size": 5.0, "mean_absolute_difference_in_changes_between_members_as_percent_of_their_mean_size": 1.4}, "RPBE against rev-vdW-DF2": {"on_each_member's_sign": {"agree": 2, "disagree": 0}, "on_each_pair's_order": {"agree": 1, "disagree": 0}, "mean_difference": -0.07, "mean_absolute_difference_as_percent_of_the_mean_size": 6.4, "mean_absolute_difference_in_changes_between_members_as_percent_of_their_mean_size": 2.7}}}, {"quantity": "the barrier, as the rise from the reactants to the highest of them, the top and the products, in eV", "methods_and_checks": ["Plane-wave PAW DFT. rev-vdW-DF2 made the structures and vibrations, from starts that learned potentials proposed, and r²SCAN+rVV10, optB88-vdW and RPBE are single points on those structures. optB88-vdW is close kin to rev-vdW-DF2, so their agreement shows little, and RPBE has no dispersion, so it binds large fragments too weakly. A star marks what is adsorbed. Each fragment is alone in its cell on a clean face, where a film that grows is crowded and rough. Energies are electronic, with no zero-point energy unless they say so. Against 15 barriers of small molecules on Ru, Rh, Ir and NiAl, derived from measurements (three are those of functionals that match molecular beams, one of them RPBE), the mean absolute error was 0.41 eV (46% of the mean size) in rev-vdW-DF2, 0.50 (55%) in r²SCAN+rVV10, 0.35 (39%) in optB88-vdW and 0.16 (18%) in RPBE. On average rev-vdW-DF2 put the 7 from the gas 0.56 eV (77%) too low, the 5 splittings on the surface 0.29 eV (31%) too low and the 3 recombinations 0.28 eV (22%) too high. In rev-vdW-DF2, 29 differences between them of over 0.2 eV (0.87 on average) were 58% off, and 86% had the right sign. So rev-vdW-DF2 missed our pass mark (0.2 eV and 25%, with differences under 50% off and 85% right in sign). RPBE met it. Trends between faces are barely tested. No measured case had a halogen, a precursor or a large ligand, or was on Mo or a silicide."], "members": [{"member": "Mo(110)", "rev-vdW-DF2": 2.04, "r²SCAN+rVV10": 2.08, "optB88-vdW": 2.13, "RPBE": 2.12}, {"member": "Ru(10-11)", "rev-vdW-DF2": 2.03, "r²SCAN+rVV10": 2.15, "optB88-vdW": 2.06, "RPBE": 1.89}], "agreement": {"margin": 0.05, "all methods but RPBE": {"on_each_member's_sign": {"agree": 2, "disagree": 0}, "on_each_pair's_order": {"agree": 0, "disagree": 1}}, "all methods": {"on_each_member's_sign": {"agree": 2, "disagree": 0}, "on_each_pair's_order": {"agree": 0, "disagree": 1}}, "r²SCAN+rVV10 against rev-vdW-DF2": {"on_each_member's_sign": {"agree": 2, "disagree": 0}, "on_each_pair's_order": {"agree": 0, "disagree": 0, "too_close_to_tell": 1}, "mean_difference": 0.08, "mean_absolute_difference_as_percent_of_the_mean_size": 3.9, "mean_absolute_difference_in_changes_between_members_as_percent_of_their_mean_size": null}, "optB88-vdW against rev-vdW-DF2": {"on_each_member's_sign": {"agree": 2, "disagree": 0}, "on_each_pair's_order": {"agree": 0, "disagree": 0, "too_close_to_tell": 1}, "mean_difference": 0.06, "mean_absolute_difference_as_percent_of_the_mean_size": 2.9, "mean_absolute_difference_in_changes_between_members_as_percent_of_their_mean_size": null}, "RPBE against rev-vdW-DF2": {"on_each_member's_sign": {"agree": 2, "disagree": 0}, "on_each_pair's_order": {"agree": 0, "disagree": 0, "too_close_to_tell": 1}, "mean_difference": -0.03, "mean_absolute_difference_as_percent_of_the_mean_size": 5.4, "mean_absolute_difference_in_changes_between_members_as_percent_of_their_mean_size": null}}}]}